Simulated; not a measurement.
{"formula": "Sc2SiS", "space_group": "R-3m", "property": "Seebeck coefficient against doping and temperature", "of": {"carriers": "electrons"}, "method": {"name": "Boltzmann equation at a constant relaxation time, on HSE06's bands with spin–orbit coupling, as our own script fitted them to its levels and r²SCAN's", "program": "The DFT code and BoltzTraP2 26.3.1", "known_error": "In our tests on five undoped semimetals at 300 K, it had the wrong sign in two, and missed the measured coefficients by 8 to 79 μV/K, while it gave another, Fe₂VAl, a false gap of about 1 eV. In later tests with the DFT code on ScAs and WSi₂, whose bands overlap by over 1 eV, it had the right signs, and missed their small coefficients by up to 7 μV/K. Our only test on a doped crystal whose bands overlap by over 0.1 eV in r²SCAN was Cu₃SbSe₄, which is really a semiconductor, and there it missed measured coefficients by up to 370 μV/K."}, "notes": ["Each mass is that of one parabolic band with as many electrons and the same conductivity or Seebeck coefficient. Those are of the electrons alone, and count the undoped crystal's own among them.", "The values without an axis are for grains of all orientations side by side.", "While one sign of carrier conducts, the coefficient depends on how the relaxation time changes with energy, and not on its length. The second set of values has scattering in proportion to the density of states, which in doped crystals missed measurements by more, nearly always falling short, and sometimes had the wrong sign. Among undoped semimetals it had the measured sign in CoSi, NbP, NbAs, TaAs and ScAs, but on r²SCAN's bands not in Fe₂VAl.", "Doping only moves the Fermi level in the static crystal's bands, which is crude at 10²¹ per cm³. Phonon drag and polarons are left out, and whether the crystal can be so doped or so heated isn't calculated."], "caution": "Some of these results are doubtful; see the notes after them.", "structure": {"cell": {"a": 3.747, "c": 18.954}, "sites": [["Sc", "6c", 0, 0, 0.2502], ["Si", "3a", 0, 0, 0], ["S", "3b", 0, 0, 0.5]], "relaxed_in": "r²SCAN", "starting_structure": "a guess, made by putting other elements into a known structure and scaling its cell"}, "values": {"net_doping_per_cm3": [1e+18, 1e+19, 1e+20, 1e+21], "seebeck_coefficient_microvolt_per_K": {"300 K": [-4, -4, -4, -6], "600 K": [-8, -8, -9, -11], "900 K": [-12, -12, -13, -16]}, "seebeck_coefficient_with_scattering_by_density_of_states_microvolt_per_K": {"300 K": [-10, -10, -10, -8], "600 K": [-21, -21, -20, -15], "900 K": [-30, -30, -29, -23]}, "seebeck_coefficient_by_axis_microvolt_per_K": {"a": {"300 K": [-2, -2, -2, -4], "600 K": [-4, -4, -4, -8], "900 K": [-6, -6, -6, -11]}, "c": {"300 K": [-11, -11, -11, -10], "600 K": [-22, -22, -22, -20], "900 K": [-34, -34, -34, -31]}}, "conductivity_over_relaxation_time_1e18_per_ohm_m_s": {"300 K": [210, 210, 210, 230], "600 K": [210, 210, 220, 230], "900 K": [220, 220, 220, 230]}, "conductivity_over_relaxation_time_by_axis_1e18_per_ohm_m_s": {"a": {"300 K": [240, 240, 240, 260], "600 K": [250, 250, 250, 260], "900 K": [250, 250, 250, 260]}, "c": {"300 K": [150, 150, 150, 180], "600 K": [150, 150, 150, 180], "900 K": [150, 150, 150, 180]}}, "undoped_seebeck_coefficient_microvolt_per_K": {"300 K": -4, "600 K": -8, "900 K": -12}, "undoped_seebeck_coefficient_with_scattering_by_density_of_states_microvolt_per_K": {"300 K": -10, "600 K": -21, "900 K": -30}, "undoped_seebeck_coefficient_by_axis_microvolt_per_K": {"a": {"300 K": -2, "600 K": -4, "900 K": -6}, "c": {"300 K": -11, "600 K": -22, "900 K": -34}}, "undoped_conductivity_over_relaxation_time_1e18_per_ohm_m_s": {"300 K": 210, "600 K": 210, "900 K": 220}, "undoped_conductivity_over_relaxation_time_by_axis_1e18_per_ohm_m_s": {"a": {"300 K": 240, "600 K": 250, "900 K": 250}, "c": {"300 K": 150, "600 K": 150, "900 K": 150}}, "undoped_carriers_of_each_sign_per_cm3": {"300 K": 1.4e+21, "600 K": 1.4e+21, "900 K": 1.5e+21}, "fermi_level_above_the_conduction_band_bottom_eV": {"300 K": [0.46, 0.46, 0.47, 0.57], "600 K": [0.47, 0.47, 0.48, 0.57], "900 K": [0.47, 0.47, 0.48, 0.58]}, "conductivity_mass_in_electron_masses": {"300 K": [0.28, 0.28, 0.29, 0.32], "600 K": [0.29, 0.29, 0.29, 0.32], "900 K": [0.3, 0.3, 0.3, 0.33]}, "seebeck_mass_in_electron_masses": {"300 K": [0.61, 0.61, 0.62, 0.7], "600 K": [0.63, 0.63, 0.64, 0.69], "900 K": [0.66, 0.66, 0.66, 0.7]}, "highest_power_factor_over_relaxation_time_1e10_W_per_m_K2_s": {"300 K": 0.77, "600 K": 2.8, "900 K": 6.0}, "doping_at_that_power_factor_per_cm3": {"300 K": 1e+21, "600 K": 1e+21, "900 K": 1e+21}, "seebeck_coefficient_at_that_power_factor_microvolt_per_K": {"300 K": -6, "600 K": -11, "900 K": -16}, "overlap_of_these_bands_eV": 1.41}, "ground_state": {"method": "r²SCAN", "program": "dft", "energy_above_hull_meV_per_atom": 81, "magnetic_order": "none"}, "notes_on_the_results": {"notes": ["The bands are r²SCAN's, corrected by a fit to HSE06's own levels at 84 k-points. Near the edges the fit misses a point that is left out of it by about 19 meV, on average.", "The bands have an overlap of 1.41 eV, against an overlap of 1.19 eV in r²SCAN with spin–orbit coupling. A narrow gap or an overlap can change much with the method, and these results with it.", "Within 0.3 eV of their bottom, the conduction bands have minima at a point near k = (0, 0.49, 0.71) (6 valleys). Here k is in the reciprocal axes of the conventional cell. Valleys with a barrier of under 15 meV between them count as one.", "BoltzTraP2 interpolated the bands from 822 k-points that symmetry leaves distinct, and misses further points in and around the overlap by about 6 meV.", "If the real crystal has a gap, even HSE06 may leave it too narrow or closed, since the structure was relaxed without one, which can move the bonds that set it.", "The undoped crystal's own electrons and holes change the coefficient by 10 μV/K or more up to 10²¹ per cm³ at 300 K, up to 10²¹ at 600 K and up to 10²¹ at 900 K, and the second set's often at heavier doping and lower temperature too. Those values hang on the overlap, and on giving electrons and holes the same relaxation time.", "The undoped values hang on the overlap, and the coefficient above all on the assumption that electrons and holes have the same relaxation time.", "The highest power factor is sought among the dopings of 10¹⁷ to 10²¹ per cm³ that give the coefficient the carriers' own sign, and leave the Fermi level within 0.5 eV of the overlap. At 300, 600 and 900 K it is still rising at one of those limits. At 300, 600 and 900 K its coefficient is under 100 μV/K in size, so the carriers' own conduction of heat would leave a poor thermoelectric.", "The remaining notes are on the crystal's structure and ground state.", "Another structure of this formula, one from Alexandria in space group Cmcm, lies 80 meV per atom below the crystal."]}, "run_times": {"this_property": ["r²SCAN+SOC single point with band energies, 9 runs (4 atoms, 864 k-points): from 7 s (bands at 17 k-points) to 14 s (bands at 58 k-points) on 16 vCPUs, summing to 89 s.", "Gaussian-process model of a hybrid's correction to the bands, 4 runs: 1 to 2 s each on 4 vCPUs (AMD EPYC), summing to 5 s.", "HSE06+SOC single point with band energies, 3 runs (4 atoms, 108 k-points, light settings): from 37 s (bands at 20 k-points) to 49 s (bands at 28 k-points) on 16 vCPUs (AMD EPYC), summing to 2.1 min.", "BoltzTraP2, band interpolation and Boltzmann transport (4 atoms, 9 bands, 822 irreducible k-points): 46 s on 4 vCPUs (AMD EPYC).", "BoltzTraP2, band interpolation and search for valleys (4 atoms, 9 bands, 822 irreducible k-points): 41 s on 4 vCPUs (AMD EPYC).", "Together these used 64 vCPU-minutes."]}}